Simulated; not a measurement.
{"fragment": "Br", "formula": "Br", "face": "tetragonal MoSi₂(112)", "about": "Part of a network of reactions for the thermal atomic layer deposition of MoSi2 on itself. The slab was cut from the crystal at rev-vdW-DF2's lattice (a = 3.215, c = 7.867 Å), and is 8.3 Å thick, with its lowest 57% of atoms held and Si outermost. In rev-vdW-DF2 it had the lowest surface energy of 19 endings of 9 low-index faces that aren't polar, each in its smallest cell, at chemical potentials midway between those of the film's equilibria with its two neighbouring solids. In rev-vdW-DF2's tests of this slab with Cl, CO and an adatom, a finer k-mesh than the energies' moved an energy of adsorption by up to 0.02 eV (1.8%), a wider cell (where the site was the same) by 0.03 eV (2.3%), and more held layers by 0.09 eV (7.4%), where the percentages are of those energies' mean size. Its outer atoms shift off their symmetric places, in patterns that lie within 0.02 eV a cell of one another. The film is taken to be this form of the crystal, though it may grow in another, or be amorphous.", "method": "Plane-wave PAW DFT. rev-vdW-DF2 made the structures and vibrations, from starts that learned potentials proposed, and r²SCAN+rVV10, optB88-vdW and RPBE are single points on those structures. optB88-vdW is close kin to rev-vdW-DF2, so their agreement shows little, and RPBE has no dispersion, so it binds large fragments too weakly. A star marks what is adsorbed. Each fragment is alone in its cell on a clean face, where a film that grows is crowded and rough. Energies are electronic, with no zero-point energy unless they say so. The slab is Mo24Si60, with its lowest 48 atoms held, in a cell of 1.24 nm² by 25 Å, with a dipole correction. Its k-mesh is 2×2 shifted for structures and 3×3 for energies, which are extrapolated from a Gaussian smearing of 0.2 eV. Each energy had a search for lower electronic states. rev-vdW-DF2's also tested for a magnet, and the other methods have spin only where it found one. Free molecules and solids were relaxed in rev-vdW-DF2 too, in cells and meshes of their own, and each method has one cutoff for them and the slab. Atoms count as bonded within 1.22 times the sum of their covalent radii plus 0.1 Å, and hollows of different stacking aren't told apart. Wavenumbers are with the slab held still, so by the reduced mass the stretch of a bond to one of its atoms is too low, by up to about half where that atom is much the lighter.", "search": "The learned potential PET-MAD relaxed 32 starts, which were made by docking it at random sites. Another learned potential relaxed 48 more starts. DFT relaxed 2 of the proposed structures.", "known_errors": ["Against 9 binding energies of H, O and small molecules on Ru, Rh and Ir, derived from measurements, the mean absolute error was 0.33 eV (29% of the mean size) in rev-vdW-DF2, 0.49 (43%) in r²SCAN+rVV10, 0.33 (29%) in optB88-vdW and 0.29 (25%) in RPBE. In rev-vdW-DF2, all of them were too strong. RPBE's error is mostly that of NH₃ and two alkanes, which it binds too weakly or not at all. In rev-vdW-DF2, 7 differences between them of over 0.2 eV (0.61 on average) were 25% off, and 100% had the right sign. So rev-vdW-DF2 missed our pass mark (0.2 eV and 25%, with differences under 50% off and 85% right in sign). Trends between faces are barely tested. No measured case had a halogen, a precursor or a large ligand, or was on Mo or a compound.", "A random 75 early fragments were searched again, about three times as hard and from another seed. In rev-vdW-DF2 that found a state over 0.1 eV lower (3% of a mean formation energy) in 6 of them, by at most 0.8 eV. The larger ones among them had had about 50 to 65 starts on PET-MAD, where later ones have 112."], "adsorption_energy_eV": {"reaction": "Br(g) → Br*", "unpaired_electrons_in_the_gas": 1, "rev-vdW-DF2": -3.25, "r²SCAN+rVV10": -3.37, "optB88-vdW": -3.26, "RPBE": -2.89, "range": "0.48 eV, 15% of their mean size (0.12 eV without RPBE)", "signs": "agree"}, "formation_energy_eV": {"reaction": "HBr(g) → Br* + 0.5 H2(g)", "rev-vdW-DF2": -1.56, "r²SCAN+rVV10": -1.68, "optB88-vdW": -1.63, "RPBE": -1.3, "range": "0.38 eV, 25% of their mean size (0.12 eV without RPBE)", "signs": "agree"}, "desorption": {"about": "Whole, by detailed balance with an ideal gas, assuming that every collision sticks with no barrier, on 15 sites a nm². It may react sooner. The adsorbate's atoms vibrate harmonically on a rigid slab, with imaginary modes and those under 50 cm⁻¹ raised to that, which understates the entropy of what is loosely bound.", "°C": [200, 300, 400], "rev-vdW-DF2_zero_point_change_on_adsorbing_eV": 0.02, "free_energy_of_adsorption_at_10_Pa_eV": {"rev-vdW-DF2": [-2.28, -2.07, -1.87], "r²SCAN+rVV10": [-2.39, -2.19, -1.99], "optB88-vdW": [-2.28, -2.08, -1.88], "RPBE": [-1.92, -1.72, -1.52]}, "log10_rate_constant_per_s": {"rev-vdW-DF2": [-20.3, -14.3, -10.2], "r²SCAN+rVV10": [-21.5, -15.3, -11.0], "optB88-vdW": [-20.3, -14.4, -10.2], "RPBE": [-16.5, -11.2, -7.5], "range": [5.0, 4.1, 3.5], "range_without_RPBE": [1.2, 1.0, 0.8]}}, "in_rev-vdW-DF2": {"bonded": "Br to 1 Si", "bonds_to_the_slab_Å": {"Br1–Si(s)": [2.28]}, "bader_charge_e": -0.64, "work_function_eV": {"clean": 4.58, "with_it": 4.86}, "largest_move_of_a_slab_atom_Å": 0.12, "wavenumbers_cm-1": "41 45 187", "structure_Å": "Br1 0.00 0.00 2.40; Si(s) 0.04 -0.07 0.12"}, "run_times": ["a search for a fragment's poses with the learned potential PET-MAD (85 atoms): 73 s on 16 vCPUs (AMD EPYC).", "relaxations with a learned potential, and not DFT (85 atoms): 3 s on one shared H100.", "rev-vdW-DF2 relaxation of a slab, 3 runs (84 to 85 atoms): 23 to 104 s each on 16 vCPUs (AMD EPYC).", "rev-vdW-DF2 single point on a slab, with a search for lower electronic states, 3 runs (84 to 85 atoms): 16 to 186 s each on 16 vCPUs (AMD EPYC).", "r²SCAN+rVV10 single point on a slab, with a search for lower electronic states, 2 runs (84 to 85 atoms): 92 to 149 s each on 16 vCPUs (AMD EPYC).", "optB88-vdW single point on a slab, with a search for lower electronic states, 2 runs (84 to 85 atoms): 29 to 43 s each on 16 vCPUs (AMD EPYC).", "RPBE single point on a slab, with a search for lower electronic states, 2 runs (84 to 85 atoms): 41 to 44 s each on 16 vCPUs (AMD EPYC).", "rev-vdW-DF2 force constants of an adsorbate by finite differences in the DFT code (85 atoms): 93 s on 16 vCPUs (AMD EPYC)."]}